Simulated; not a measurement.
{"formula": "C12H32Br2CoO10", "space_group": "P-1", "property": "band gap and magnetic moments under pressure", "method": {"name": "r²SCAN+rVV10, from cells of slightly less and more volume with the shape and atoms relaxed, at 0 K", "program": "dft", "known_error": "In our tests of r²SCAN on nine mostly stiff crystals without moments, the gap's dE/d ln V was on average 1.0 eV from the measured one and its dE/dP 7 meV per GPa, though a soft crystal's error per GPa can be many times that, and those tests say nothing of a magnet's slopes."}, "notes": ["Its molecules, chains or layers are only weakly bound to one another, so the modulus, and any slope per GPa, is rough.", "The remaining notes are on the crystal's structure and ground state.", "Without a U, the gap in r²SCAN+rVV10 of a compound with moments on an open d shell can be several times too narrow.", "r²SCAN+rVV10 can choose the wrong magnetic order, or give one to a crystal that really has none."], "caution": "Some of these results are doubtful; see the notes after them.", "structure": {"cell": {"a": 6.369, "b": 8.738, "c": 9.543, "alpha": 103.33, "beta": 100.04, "gamma": 91.41}, "sites": [["Co", "1a", 0, 0, 0], ["H", "2i", 0.0085, 0.8408, 0.198], ["H", "2i", 0.0849, 0.583, 0.3444], ["H", "2i", 0.1543, 0.2566, 0.9329], ["H", "2i", 0.1192, 0.7877, 0.7781], ["H", "2i", 0.1799, 0.1702, 0.4716], ["H", "2i", 0.1454, 0.5648, 0.9138], ["H", "2i", 0.2077, 0.8697, 0.5836], ["H", "2i", 0.2431, 0.4145, 0.3366], ["H", "2i", 0.2673, 0.4443, 0.6039], ["H", "2i", 0.3101, 0.153, 0.6494], ["H", "2i", 0.326, 0.8978, 0.8606], ["H", "2i", 0.3359, 0.914, 0.4436], ["H", "2i", 0.3525, 0.629, 0.5748], ["H", "2i", 0.3542, 0.5879, 0.1627], ["H", "2i", 0.3839, 0.6074, 0.8512], ["H", "2i", 0.4082, 0.7619, 0.1029], ["C", "2i", 0.1288, 0.4834, 0.3932], ["C", "2i", 0.1791, 0.1062, 0.5577], ["C", "2i", 0.1966, 0.9327, 0.4962], ["C", "2i", 0.2169, 0.5427, 0.555], ["C", "2i", 0.3176, 0.5539, 0.9286], ["C", "2i", 0.4247, 0.635, 0.0827], ["O", "2i", 0.0143, 0.8684, 0.3855], ["O", "2i", 0.0185, 0.1933, 0.9094], ["O", "2i", 0.0567, 0.6211, 0.6273], ["O", "2i", 0.1718, 0.8816, 0.8558], ["O", "2i", 0.3515, 0.3889, 0.897], ["Br", "2i", 0.3454, 0.1129, 0.1934]], "relaxed_in": "r²SCAN+rVV10", "starting_structure": "a measured one from the Crystallography Open Database"}, "values": {"gap_slope_with_pressure_meV_per_GPa": -10.5, "gap_slope_with_log_volume_eV": 0.16, "least_direct_gap_slope_with_log_volume_eV": 0.16, "log_moment_slope_with_log_volume": -0.01, "hydrostatic_bulk_modulus_GPa": 14.9}, "ground_state": {"method": "r²SCAN+rVV10", "program": "dft", "energy_above_hull_meV_per_atom": 158, "band_gap_eV": 1.94, "magnetic_order": "antiferromagnetic"}, "notes_on_the_results": {"notes": ["With 2% less and more volume (steps of 0.02 in ln V), and the shape and atoms relaxed, in the same magnetic order, the pressure changes by +0.32 and −0.28 GPa, which is a bulk modulus of 14.9 GPa. Each 1% of volume changes a by 0.30%, b by 0.40% and c by 0.36%, and the angles too.", "The r²SCAN+rVV10 gap changes by −3 meV when squeezed and by +3 meV when stretched, so dE/d ln V is 0.16 eV and dE/dP is −10.5 meV per GPa.", "The gap stays direct, so the least direct gap has nearly the same slope.", "The integral of the spin density's size, which is 0.05 μB per atom, changes by +0.02% when squeezed and by −0.02% when stretched, so d ln m/d ln V is −0.01.", "A slope of under 1 eV in the volume is within the method's error, so even its sign is unsure.", "The remaining notes are on the crystal's structure and ground state.", "Its volume ends 6% smaller than in the measured structure from which it began. The calculation leaves out thermal and zero-point expansion."]}, "run_times": {"this_property": ["r²SCAN+rVV10 relaxation in a fixed cell, 11 runs (114 atoms, 48 k-points, spin-polarised): from 1.8 min (2 steps) to 6.2 min (7 steps) on 16 vCPUs, summing to 45 min.", "r²SCAN+rVV10 single point with band energies, 3 runs (114 atoms, 48 k-points, bands at 71 k-points, spin-polarised): 87 s to 4.2 min each on 16 vCPUs, summing to 8.0 min.", "Together these used 14 vCPU-hours."]}}